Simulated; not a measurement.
{"material": "amorphous Hf₀.₇Nb₀.₃O₁.₈₄N₀.₂ on InGaAs₂", "family": "amorphous insulators on silicon, germanium and other cubic channels", "design": {"channel": "InGaAs2", "host": "Hf", "guest": "Nb", "share": 0.3, "nitrogen": 0.1}, "what": "one cell of amorphous Hf₀.₇Nb₀.₃O₁.₈₄N₀.₂", "formula": "Hf23Nb10N6O62", "method": "Quenched from the melt with the learned potential PET-MAD, which also gave the vibrations, and relaxed with its cell in r²SCAN (our DFT code). The gap with vibrations is from one snapshot, so its difference from the gap at rest is noisy. A gap is at Γ. It passes over one filled level for every 20 anions, and up to as many empty ones that are spread over fewer than ten atoms. The optical permittivity is from r²SCAN in VASP.", "check_against_measurements": {"summary": "This method failed its check, against internal photoemission from one group on 12 channels and photoemission from seven groups on silicon. Between channels, a change in the insulator's conduction edge over the channel's valence edge was 0.68 eV off (root mean square), where 0.5 was allowed and predicting no change gives 0.70. A change of insulator was 0.69 eV off for electrons, against 0.64, and 0.87 for holes, against 0.92. Without silica, both were about twice as far off as predicting no change. Against internal photoemission, the conduction edges of insulators other than silica lay 0.5 eV too low on silicon, on average, and 0.5 eV too high on germanium. Barriers for holes were 0.7 eV too high on average, and Al₂O₃'s and HfO₂'s on silicon 0.9 to 2.3 eV too high. Nine of the alloy channels weren't compared, SiGe among them. The channel's gap, which the barrier for electrons subtracts, is unchecked, as are the density, the permittivity and the bonds.", "properties": {}}, "caveats": ["By our own rule, a cell is partly crystallised if its cations' strongest Bragg peak is over half a perfect crystal's. Glassy ones have 0.15 to 0.4 of it, and some lie between.", "The hybrid's gaps of these glasses can miss those of real films by about 2 eV either way. Silica's is 9.9 eV against a measured 8.9 (Afanas'ev and Stesmans, 2000)."], "quench_ps": 14.1, "partly_crystallised": false, "density_g_cm3": 7.423, "optical_permittivity_zz": 4.59, "gap_ev": {"r2scan": 3.338, "hse06": 4.041, "dielectric_dependent_pbe0": 4.531, "dielectric_dependent_pbe0_with_vibrations": 4.82}, "cations": {"Hf": {"anions_around": 6.304, "median_bond_angstrom": 2.105}, "Nb": {"anions_around": 5.7, "median_bond_angstrom": 1.967}}, "largest_force_left_ev_angstrom": 0.074, "structure_from_learned_potential": {"lattice_angstrom": [[11.125, 0.0, 0.0], [0.0, 11.125, 0.0], [0.0, 0.0, 11.125]], "sites_fractional": [["Hf", 0.4969, 0.5367, 0.0011], ["Nb", 0.9388, 0.1936, 0.5805], ["Hf", 0.2856, 0.3635, 0.203], ["O", 0.456, 0.7778, 0.5808], ["Nb", 0.7522, 0.3115, 0.1877], ["O", 0.4146, 0.6675, 0.323], ["O", 0.5787, 0.3696, 0.4386], ["Hf", 0.9515, 0.6145, 0.5554], ["O", 0.7157, 0.1455, 0.8027], ["O", 0.4307, 0.0859, 0.3263], ["O", 0.0086, 0.5887, 0.7324], ["Hf", 0.4464, 0.9506, 0.5198], ["O", 0.874, 0.5069, 0.4079], ["O", 0.6292, 0.6793, 0.2248], ["N", 0.4407, 0.711, 0.0699], ["Hf", 0.8345, 0.2389, 0.8983], ["O", 0.0109, 0.4373, 0.954], ["Hf", 0.5684, 0.8953, 0.8459], ["Hf", 0.9929, 0.7487, 0.0964], ["Hf", 0.4209, 0.2461, 0.4465], ["O", 0.1676, 0.012, 0.2775], ["O", 0.1382, 0.4355, 0.2808], ["O", 0.6334, 0.9406, 0.1737], ["O", 0.026, 0.1978, 0.4237], ["O", 0.7891, 0.1161, 0.0525], ["O", 0.7259, 0.8889, 0.9389], ["O", 0.8626, 0.0521, 0.6024], ["O", 0.1475, 0.7758, 0.9838], ["Hf", 0.4336, 0.1893, 0.9473], ["O", 0.6426, 0.2015, 0.2439], ["O", 0.3801, 0.4037, 0.3583], ["Nb", 0.6217, 0.686, 0.5899], ["Hf", 0.1696, 0.081, 0.4479], ["O", 0.7881, 0.9906, 0.3732], ["O", 0.6678, 0.568, 0.9766], ["N", 0.5682, 0.1218, 0.5068], ["Hf", 0.0074, 0.3773, 0.3754], ["Hf", 0.0848, 0.0284, 0.964], ["O", 0.1804, 0.221, 0.1274], ["Hf", 0.3866, 0.6927, 0.7319], ["O", 0.2765, 0.8947, 0.4542], ["N", 0.65, 0.5941, 0.4427], ["Hf", 0.843, 0.5332, 0.9608], ["O", 0.2476, 0.0062, 0.0401], ["O", 0.0424, 0.9299, 0.4559], ["O", 0.5813, 0.7291, 0.7699], ["O", 0.7721, 0.3558, 0.0257], ["Nb", 0.5968, 0.1542, 0.6781], ["Hf", 0.4701, 0.4056, 0.7344], ["O", 0.4016, 0.5484, 0.8413], ["O", 0.1143, 0.6687, 0.4796], ["N", 0.013, 0.4139, 0.5692], ["O", 0.5456, 0.9796, 0.6901], ["O", 0.3733, 0.9097, 0.1836], ["Nb", 0.7764, 0.9492, 0.0827], ["O", 0.6314, 0.347, 0.6622], ["O", 0.0715, 0.9445, 0.8147], ["Nb", 0.3001, 0.0816, 0.2008], ["Hf", 0.8603, 0.8942, 0.5045], ["O", 0.5048, 0.0297, 0.9498], ["O", 0.9645, 0.9339, 0.0566], ["O", 0.9315, 0.6955, 0.929], ["O", 0.9015, 0.5867, 0.1418], ["N", 0.4541, 0.2024, 0.7516], ["O", 0.1153, 0.7616, 0.2361], ["O", 0.2133, 0.7222, 0.7281], ["O", 0.9494, 0.7849, 0.6412], ["Hf", 0.1454, 0.3238, 0.9684], ["O", 0.8848, 0.733, 0.4151], ["Hf", 0.6261, 0.0446, 0.3332], ["Hf", 0.522, 0.5134, 0.3227], ["O", 0.112, 0.1393, 0.6203], ["Hf", 0.3135, 0.8335, 0.0168], ["N", 0.1709, 0.3595, 0.7789], ["Hf", 0.7936, 0.6382, 0.2843], ["O", 0.356, 0.3362, 0.6003], ["O", 0.2594, 0.2129, 0.3478], ["O", 0.2588, 0.1736, 0.887], ["Nb", 0.1423, 0.8057, 0.3944], ["O", 0.767, 0.5701, 0.6288], ["O", 0.402, 0.2125, 0.1253], ["Nb", 0.0142, 0.4176, 0.7404], ["O", 0.9022, 0.2997, 0.2478], ["O", 0.8373, 0.8026, 0.1801], ["O", 0.2672, 0.4304, 0.0381], ["O", 0.7061, 0.8272, 0.5719], ["O", 0.5375, 0.8869, 0.3812], ["O", 0.0029, 0.185, 0.9505], ["O", 0.4927, 0.5563, 0.6332], ["Hf", 0.2587, 0.2141, 0.7048], ["O", 0.5051, 0.3589, 0.9163], ["O", 0.3905, 0.8369, 0.8533], ["Hf", 0.0541, 0.7644, 0.7938], ["O", 0.9378, 0.2442, 0.7399], ["O", 0.7005, 0.4589, 0.247], ["O", 0.8125, 0.2913, 0.503], ["Nb", 0.4896, 0.7781, 0.224], ["O", 0.8368, 0.4164, 0.8189], ["O", 0.3259, 0.1026, 0.551], ["Nb", 0.7133, 0.4326, 0.5243], ["O", 0.467, 0.4596, 0.1586]]}, "structure_after_r2scan": {"lattice_angstrom": [[11.004, -0.353, 0.142], [-0.353, 10.882, -0.228], [0.142, -0.228, 11.433]], "sites_fractional": [["Hf", 0.4806, 0.5279, 0.0039], ["Nb", 0.9343, 0.2139, 0.575], ["Hf", 0.2881, 0.3612, 0.197], ["O", 0.4496, 0.7615, 0.5773], ["Nb", 0.7638, 0.3048, 0.1837], ["O", 0.4186, 0.6556, 0.3197], ["O", 0.5755, 0.3675, 0.4405], ["Hf", 0.9476, 0.6221, 0.5666], ["O", 0.6986, 0.1115, 0.8079], ["O", 0.4451, 0.0909, 0.3232], ["O", 0.0054, 0.5975, 0.7339], ["Hf", 0.4321, 0.9393, 0.5217], ["O", 0.8738, 0.5096, 0.4118], ["O", 0.6352, 0.6743, 0.2268], ["N", 0.4374, 0.7053, 0.0757], ["Hf", 0.8245, 0.2292, 0.8959], ["O", 0.0167, 0.4629, 0.9448], ["Hf", 0.5875, 0.9128, 0.8379], ["Hf", 0.9988, 0.758, 0.0943], ["Hf", 0.4193, 0.2454, 0.4453], ["O", 0.1716, 0.0011, 0.2703], ["O", 0.1499, 0.4389, 0.284], ["O", 0.6375, 0.9335, 0.1849], ["O", 0.025, 0.2095, 0.4161], ["O", 0.7902, 0.1205, 0.0623], ["O", 0.7283, 0.887, 0.9506], ["O", 0.8416, 0.0694, 0.5962], ["O", 0.1578, 0.7758, 0.9891], ["Hf", 0.4131, 0.1756, 0.9456], ["O", 0.6598, 0.1934, 0.2565], ["O", 0.3815, 0.3973, 0.356], ["Nb", 0.6121, 0.6881, 0.5816], ["Hf", 0.1555, 0.0895, 0.4334], ["O", 0.7957, 0.983, 0.3781], ["O", 0.6574, 0.5649, 0.9739], ["N", 0.5597, 0.1142, 0.5116], ["Hf", 0.0106, 0.389, 0.3753], ["Hf", 0.0975, 0.0629, 0.9844], ["O", 0.1624, 0.2337, 0.1023], ["Hf", 0.3917, 0.6892, 0.7389], ["O", 0.2744, 0.8633, 0.44], ["N", 0.6585, 0.598, 0.4392], ["Hf", 0.8331, 0.5379, 0.9659], ["O", 0.2682, 0.0174, 0.0388], ["O", 0.0474, 0.9342, 0.4577], ["O", 0.5874, 0.7403, 0.7599], ["O", 0.7713, 0.3526, 0.0249], ["Nb", 0.589, 0.1493, 0.6759], ["Hf", 0.4744, 0.3979, 0.7372], ["O", 0.4024, 0.543, 0.8394], ["O", 0.1091, 0.6453, 0.475], ["N", 0.9974, 0.4105, 0.5761], ["O", 0.5248, 0.9711, 0.6853], ["O", 0.3833, 0.9063, 0.1844], ["Nb", 0.7826, 0.9483, 0.091], ["O", 0.6336, 0.3369, 0.661], ["O", 0.0845, 0.9593, 0.8399], ["Nb", 0.3195, 0.0691, 0.208], ["Hf", 0.8661, 0.9047, 0.5116], ["O", 0.5017, 0.0269, 0.9524], ["O", 0.9731, 0.9477, 0.0662], ["O", 0.9297, 0.7065, 0.9325], ["O", 0.8978, 0.59, 0.1373], ["N", 0.4418, 0.1919, 0.7497], ["O", 0.1088, 0.7458, 0.2368], ["O", 0.2202, 0.7336, 0.7381], ["O", 0.9603, 0.7973, 0.6466], ["Hf", 0.1435, 0.3486, 0.9607], ["O", 0.9038, 0.7404, 0.4176], ["Hf", 0.636, 0.0399, 0.3475], ["Hf", 0.5282, 0.5092, 0.3192], ["O", 0.0985, 0.1483, 0.6061], ["Hf", 0.3275, 0.8378, 0.0168], ["N", 0.1638, 0.3625, 0.7744], ["Hf", 0.8001, 0.6428, 0.2862], ["O", 0.3553, 0.3301, 0.6035], ["O", 0.2637, 0.2069, 0.332], ["O", 0.2401, 0.1765, 0.8806], ["Nb", 0.126, 0.7883, 0.3931], ["O", 0.7651, 0.5672, 0.6248], ["O", 0.3963, 0.2116, 0.124], ["Nb", 0.0069, 0.4239, 0.747], ["O", 0.9161, 0.314, 0.2391], ["O", 0.8429, 0.8076, 0.1857], ["O", 0.2799, 0.4451, 0.0394], ["O", 0.7118, 0.831, 0.5769], ["O", 0.5312, 0.8829, 0.3872], ["O", 0.9936, 0.1998, 0.9429], ["O", 0.5015, 0.5473, 0.6368], ["Hf", 0.2452, 0.2095, 0.7013], ["O", 0.4926, 0.3487, 0.9153], ["O", 0.4102, 0.8292, 0.8615], ["Hf", 0.0598, 0.7791, 0.8011], ["O", 0.9242, 0.2439, 0.7377], ["O", 0.7075, 0.4526, 0.2489], ["O", 0.8044, 0.2861, 0.4845], ["Nb", 0.4955, 0.7702, 0.2234], ["O", 0.8325, 0.4133, 0.8267], ["O", 0.3098, 0.0947, 0.5361], ["Nb", 0.7187, 0.4326, 0.5144], ["O", 0.4716, 0.4512, 0.1592]]}, "run_times": ["r²SCAN and HSE06 on the channel's crystal in our DFT code (8 atoms): 279 s on 16 vCPUs (AMD EPYC).", "melt, quench and vibrations of the glass with PET-MAD, 6 runs (101 atoms): 1,010 to 2,439 s each on 4 vCPUs (AMD EPYC, Intel Xeon).", "r²SCAN relaxation of the glass in our DFT code, 6 runs (101 atoms): 142 to 716 s each on 16 vCPUs (AMD EPYC, Intel Xeon).", "levels of the glass in our DFT code, once with HSE06 and twice with dielectric-dependent PBE0, 6 runs (101 atoms): 367 to 940 s each on 16 vCPUs (AMD EPYC, Intel Xeon).", "melt and quench of the insulator on the channel with PET-MAD, 10 runs (240 atoms): 1,214 to 1,780 s each on 16 vCPUs (AMD EPYC).", "r²SCAN relaxation of the stack in our DFT code, 10 runs (240 atoms): 435 to 1,199 s each on 16 vCPUs (Intel Xeon)."]}